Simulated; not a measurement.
{"formula": "CsNaTiO3", "space_group": "Cmcm", "property": "elastic stiffness", "method": {"name": "r²SCAN, from the stresses under strains of about 1% with the atoms relaxed, at 0 K", "program": "dft", "known_error": "In our tests of r²SCAN on semiconductors and insulators without moments, the bulk modulus was typically 6% from the measured one (167 crystals), and the shear modulus 4%, mostly too high (57)."}, "notes": ["The constants are the independent ones, in Voigt's notation, with x along a and y in the plane of a and b.", "The first three moduli are a polycrystal's, as Hill's means of Reuss's and Voigt's bounds, and they give the sound speeds and the Debye temperature. The hydrostatic bulk modulus is a single crystal's, in the limit of zero pressure. The minimum conductivity is Cahill's estimate of what vibrations alone would carry in the same solid fully disordered, at high temperature, and isn't the crystal's.", "An elastically stable crystal can still have unstable vibrations.", "The remaining notes are on the crystal's structure and ground state.", "In a wide-gap oxide of Ti, V, Nb, Ta, Mo or W, the gap in r²SCAN is typically 0 to 15% below the measured edge of absorption, by our tests."], "caution": "Some of these results are doubtful; see the notes after them.", "values": {"bulk_modulus_GPa": 61.5, "shear_modulus_GPa": 27.9, "young_modulus_GPa": 72.7, "poisson_ratio": 0.3, "elastically_stable": true, "elastic_constants_GPa": {"C11": 142, "C12": 28.8, "C13": 21.9, "C22": 68.1, "C23": 37.9, "C33": 222, "C44": 28.3, "C55": 9.7, "C66": 20.5}, "density_g_per_cm3": 4.41, "hydrostatic_bulk_modulus_GPa": 55.2, "bulk_modulus_bounds_GPa": [55.2, 67.7], "shear_modulus_bounds_GPa": [21.2, 34.6], "universal_anisotropy_index": 3.4, "bulk_over_shear_modulus": 2.2, "young_moduli_along_x_y_z_GPa": [130, 57.1, 201], "linear_compressibilities_along_x_y_z_per_TPa": [4.34, 11.7, 2.08], "longitudinal_sound_speed_km_per_s": 4.73, "transverse_sound_speed_km_per_s": 2.51, "mean_sound_speed_km_per_s": 2.81, "debye_temperature_K": 333, "minimum_lattice_thermal_conductivity_W_per_m_K": 0.86}, "structure": {"cell": {"a": 6.007, "b": 11.207, "c": 5.627}, "sites": [["Cs", "4c", 0, 0.2317, 0.25], ["Na", "4c", 0, 0.9265, 0.25], ["Ti", "4c", 0, 0.5484, 0.25], ["O", "4c", 0, 0.7045, 0.25], ["O", "8e", 0.2885, 0, 0]], "relaxed_in": "r²SCAN", "starting_structure": "a calculated one from the Materials Project"}, "ground_state": {"method": "r²SCAN", "program": "dft", "energy_above_hull_meV_per_atom": 0, "magnetic_order": "none"}, "notes_on_the_results": {"notes": ["The crystal is so anisotropic that its polycrystal's shear modulus, and what follows from that, is only a rough guide."]}, "run_times": {"this_property": ["r²SCAN relaxation in a fixed cell for the elastic constants, 6 runs (12 atoms, 96 k-points): from 10 s (6 steps) to 21 s (5 steps) on 16 vCPUs (Intel Xeon), summing to 89 s.", "r²SCAN relaxation in a fixed cell for the elastic constants (12 atoms, 96 k-points, 1 step): 16 s on 4 vCPUs (Intel Xeon).", "Together these used 25 vCPU-minutes."]}}